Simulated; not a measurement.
{"formula": "Bi2MgTiO6", "space_group": "P1", "property": "band gap", "method": {"name": "HSE06, without phonons or spin–orbit coupling, but for the values that name the coupling", "program": "dft", "known_error": "In our tests on 25 oxides of early transition metals to which it gave 2 to 4 eV, HSE06 missed the measured gap, mostly an edge of absorption, by 0.4 eV on average, and was usually too wide."}, "notes": ["The change that spin–orbit coupling makes to the gap is from HSE06 made self-consistent with it.", "Coordinates of k are in the reciprocal axes of the conventional cell."], "values": {"band_gap_eV": 3.34, "gap_type": "indirect", "valence_top_at": "zone-boundary point k = (0.5, −0.5, 0)", "conduction_bottom_at": "zone-boundary point k = (0, 0, 0.5)", "least_direct_gap_eV": 3.95, "least_direct_gap_at": "zone-boundary point k = (0, 0, 0.5)", "band_gap_with_spin_orbit_eV": 3.06, "least_direct_gap_with_spin_orbit_eV": 3.68}, "structure": {"cell": {"a": 5.42, "b": 5.426, "c": 5.935, "alpha": 62.75, "beta": 64.53, "gamma": 88.65}, "sites": [["Bi", "1a", 0, 0, 0], ["Bi", "1a", 0.4697, 0.5579, -0.0047], ["Mg", "1a", 0.3232, 0.8434, 0.4232], ["Ti", "1a", 0.8179, 0.3208, 0.409], ["O", "1a", 0.1292, 0.644, 0.3057], ["O", "1a", 0.144, 0.1694, 0.2811], ["O", "1a", 0.1557, 0.6868, 0.8373], ["O", "1a", 0.6428, 0.646, 0.3012], ["O", "1a", 0.6451, 0.1497, 0.2929], ["O", "1a", 0.6525, 0.1139, 0.7907]], "relaxed_in": "r²SCAN", "starting_structure": "a calculated one from the Alexandria database"}, "ground_state": {"method": "r²SCAN", "program": "dft", "energy_above_hull_meV_per_atom": 25, "band_gap_eV": 2.72, "band_gap_with_spin_orbit_eV": 2.44, "magnetic_order": "none"}, "notes_on_the_results": {"notes": ["The remaining notes are on the crystal's structure and ground state.", "Another structure of this formula, one from the Materials Project in space group R3, lies 11 meV per atom below the crystal."]}, "run_times": {"this_property": ["HSE06 single point with band energies, 2 runs (10 atoms, bands at 4 k-points): 10 s (3×3×3 k-mesh) and 20 s (80 k-points) on 16 vCPUs (AMD EPYC).", "HSE06+SOC single point with band energies (10 atoms, 3×3×3 k-mesh, bands at 4 k-points): 68 s on 16 vCPUs (AMD EPYC).", "Together these used 26 vCPU-minutes."]}}